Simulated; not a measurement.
{"formula": "Ba3Al2Ge4", "space_group": "C2/m", "property": "optical response and colour of a metal", "method": {"name": "r²SCAN", "program": "dft", "known_error": "In our tests on 21 metals, its reflectance near 633 nm missed the measured one by 4 percentage points in the median, but by 19 to 28 in copper, TiN and AuAl₂, and in an earlier test by 38 in VN."}, "notes": ["The spectrum is that of independent particles, without local fields or spin–orbit coupling. The free electrons' damping isn't calculated, but taken as 0.1 eV. The transitions between bands are smeared by 0.1 eV, and their lifetimes, which would smooth peaks and dips, are left out.", "A reflectance is a flat surface's at normal incidence, and the colour is that of its mirror reflection in daylight. They and ε are means over polarisations. The film is free-standing and has that mean ε, and the sunlight is AM1.5G. The sphere is far smaller than the wavelength, and a value for a range is a mean over photon energy. The dip is the lowest clear local minimum from 390 to 750 nm, and its place is only rough.", "The lowest plasmon is taken as the first energy at which ε₁ rises through zero with an ε₂ under 2, or under 5 if that zero is sharp. The strongest peak of energy loss can lie far higher. Over 8 eV ε₁ often grazes zero, so the plasmon can be many eV wide, and another zero could have counted. Its energy hasn't been tested against measurement."], "caution": "The crystal's structure or ground state is in some doubt; see the notes after the results.", "structure": {"cell": {"a": 17.578, "b": 4.401, "c": 7.524, "beta": 114.8}, "sites": [["Ba", "2a", 0, 0, 0], ["Ba", "4i", 0.1502, 0, 0.5707], ["Al", "4i", 0.3284, 0, 0.0514], ["Ge", "4i", 0.2037, 0, 0.153], ["Ge", "4i", 0.4854, 0, 0.3302]], "relaxed_in": "r²SCAN", "starting_structure": "a calculated one from the Alexandria database"}, "values": {"unscreened_plasma_energy_of_free_electrons_eV": 2.11, "least_unscreened_plasma_energy_over_polarisations_eV": 1.49, "polarisation_of_plasmon_and_onset": "in the direction in which the crystal conducts best", "lowest_plasmon_eV": 11.55, "interband_onset_eV": null, "reflectance_percent": {"450 nm": 40, "550 nm": 43, "633 nm": 45, "650 nm": 45}, "permittivity_at_633_nm": {"ε1": 9.3, "ε2": 17}, "dip_in_reflectance": {"wavelength_nm": 430, "reflectance_percent": 40}, "interband_ε2": {"0.5 eV": 13, "0.75 eV": 9.2, "1 eV": 7.0, "1.25 eV": 8.2, "1.5 eV": 13, "2 eV": 17, "3 eV": 12, "5 eV": 7.1}, "colour_CIELAB": {"L*": 72, "a*": 2, "b*": 3, "C*": 3}, "sunlight_absorbed_by_an_opaque_piece_percent": 58, "daylight_through_a_10_nm_film_percent": 30, "width_of_hyperbolic_range_eV": 0.0, "absorption_of_a_small_sphere_in_water_um2_per_um3": {"400 to 700 nm": 13, "700 to 1350 nm": 3.9}, "mean_interband_ε2_from_800_to_2500_nm": 9.3}, "ground_state": {"method": "r²SCAN", "program": "dft", "energy_above_hull_meV_per_atom": 49, "magnetic_order": "none"}, "notes_on_the_results": {"notes": ["The free electrons' plasma energy is 2.11 eV (2.4 at 57° from a, 2.3 along b and 1.5 at 32° from c). The plasmon is given for light polarised in the direction in which the crystal conducts best. That polarisation's ε₁ first rises through zero at 0.57 eV, but with an ε₂ of 14 that is too damped to count as a plasmon. The lowest zero that is sharp, or has little loss, is the plasmon at 11.55 eV.", "Up to 8 eV, the mean ε₂ of the transitions between bands has local peaks of 17 at 2.0 eV and 15 at 3.4 eV. For light polarised in the direction in which the crystal conducts best, the ε₂ of the transitions between bands is already over 1 at 0.3 eV, the lowest energy that is looked at, so no onset is given. A clear window, in which it stays under 1 just above the plasmon, is looked for only where the plasmon lies under 5 eV.", "At 633 nm, depending on the polarisation, the reflectance runs from 43 to 51%, a contrast of 8 points.", "The absorption of a small sphere of it in water has no strong, clear peak between 0.5 and 5 eV, but rises to 74 μm² per μm³ by 5 eV. The sphere's plasmon needs ε₁ near −3.5 and a small ε₂.", "From 3.45 eV to 4.12 eV, ε₁ is negative for one polarisation and positive for another, and that is the widest of several such stretches. But to count as hyperbolic it has to be larger in size than ε₂ in both, and no such range is 0.05 eV wide. Within that stretch it comes nearest at 3.62 eV, where ε is −1.2 + 13i along b and 1.3 + 13i at 20° from a.", "The remaining notes are on the crystal's structure and ground state.", "The crystal lies 49 meV per atom above another structure of this formula, one built by analogy with a form of Sr₃Al₂Ge₄, in space group C2/m too but with its atoms arranged differently."]}, "run_times": {"this_property": ["r²SCAN single point with independent-particle optics (9 atoms, 240 k-points, 60-point k-mesh for the optics, 134 bands, k·p interpolation between the k-points): 3.2 min on 4 vCPUs (Intel Xeon)."]}}